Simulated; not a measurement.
{"formula": "LiPb2B5O10", "space_group": "P2_1/m", "property": "dielectric response", "method": {"name": "r²SCAN perturbation theory, at 0 K", "program": "dft", "known_error": "In our tests of r²SCAN on salts of Pb or Bi, without spin–orbit coupling, the static permittivity was typically 17% from the measured one and up to 68% (12 crystals), and no electronic permittivity under 10 was compared with a measurement."}, "notes": ["The indices and the reflectance, at normal incidence, hold well below the gap and above the vibrations, and the polarisability is by Clausius and Mossotti's relation. A single permittivity is a mean over directions, and the single index and the reflectance follow from the mean electronic permittivity. The principal indices are listed lowest first, and the birefringence is their spread.", "Tensors have x along a and y in the plane of a and b, and a Born tensor is that of the atom at its site's listed position, with a row for each direction of the field. An element's sites are numbered in the structure's order.", "The listed frequencies are harmonic, at Γ and transverse, with each degenerate set given once. Stability away from Γ wasn't calculated.", "The remaining notes are on the crystal's structure and ground state.", "The gap in r²SCAN is typically 20 to 30% too narrow, by our tests.", "With spin–orbit coupling a gap in r²SCAN is usually too narrow, so it needn't be nearer the real one than the gap without."], "values": {"static_permittivity": 23.1, "electronic_permittivity": 3.39, "ionic_permittivity": 19.7, "refractive_index": 1.84, "principal_refractive_indices": [1.819, 1.84, 1.861], "birefringence": 0.042, "reflectance_below_the_gap": 0.088, "electronic_polarisability_Å3_per_formula_unit": 21.6, "static_permittivity_tensor": [[11.2, 0, -3.0], [0, 33.8, 0], [-3.0, 0, 24.3]], "electronic_permittivity_tensor": [[3.36, 0, -0.04], [0, 3.46, 0], [-0.04, 0, 3.33]], "born_charges_e": [{"site": "Li", "mean": 1.11, "tensor": [[1.05, 0, 0.06], [0, 1.1, 0], [0.07, 0, 1.16]]}, {"site": "Pb", "mean": 3.14, "tensor": [[3.22, 0.26, -0.19], [0.37, 3.15, -0.04], [-0.22, 0.09, 3.06]]}, {"site": "B1", "mean": 1.94, "tensor": [[0.55, 0, -0.55], [0, 2.87, 0], [-0.33, 0, 2.39]]}, {"site": "B2", "mean": 2.12, "tensor": [[2.77, 0.12, 0.53], [0.3, 1.93, -1.1], [0.49, -1.09, 1.66]]}, {"site": "B3", "mean": 2.56, "tensor": [[2.44, 0.27, -0.13], [-0.14, 2.88, -0.26], [-0.08, -0.23, 2.35]]}, {"site": "O1", "mean": -1.89, "tensor": [[-1.24, 0, 0.26], [0, -2.41, 0], [0.16, 0, -2.01]]}, {"site": "O2", "mean": -1.81, "tensor": [[-1.24, 0, 0.31], [0, -2.78, 0], [0.22, 0, -1.42]]}, {"site": "O3", "mean": -2.03, "tensor": [[-2.29, 0.54, -0.35], [0.37, -1.87, 0.29], [-0.27, 0.31, -1.92]]}, {"site": "O4", "mean": -1.7, "tensor": [[-2.22, -0.57, 0.05], [-0.7, -1.59, 0.24], [-0.02, 0.26, -1.29]]}, {"site": "O5", "mean": -2.0, "tensor": [[-2.46, -0.41, -0.3], [-0.3, -1.87, -0.19], [-0.27, -0.1, -1.69]]}, {"site": "O6", "mean": -1.76, "tensor": [[-1.03, -0.08, 0.34], [0.07, -2.03, 0.53], [0.31, 0.39, -2.22]]}], "infrared_active_frequencies_cm-1": [28, 44, 48, 60, 90, 100, 102, 141, 141, 177, 186, 227, 271, 279, 291, 331, 333, 381, 381, 412, 436, 452, 473, 480, 518, 580, 592, 618, 645, 676, 702, 712, 725, 733, 761, 775, 876, 891, 913, 939, 990, 1014, 1039, 1066, 1122, 1224, 1232, 1285, 1363, 1402, 1421], "permittivity_that_each_adds": [0.96, 3.57, 5.15, 4.23, 1.44, 1.56, 0.58, 0.09, 0.1, 0.0, 0.16, 0.14, 0.01, 0.06, 0.15, 0.14, 0.05, 0.1, 0.01, 0.01, 0.03, 0.05, 0.02, 0.01, 0.02, 0.0, 0.04, 0.0, 0.05, 0.02, 0.02, 0.0, 0.0, 0.01, 0.0, 0.08, 0.01, 0.12, 0.18, 0.01, 0.01, 0.0, 0.13, 0.06, 0.01, 0.0, 0.12, 0.12, 0.01, 0.03, 0.04], "other_optical_frequencies_cm-1": [34, 51, 52, 61, 76, 78, 85, 87, 103, 135, 142, 152, 175, 179, 204, 236, 267, 296, 316, 340, 377, 383, 418, 433, 461, 474, 477, 518, 580, 592, 611, 643, 691, 701, 713, 736, 736, 763, 801, 875, 889, 910, 936, 992, 1017, 1057, 1078, 1123, 1229, 1237, 1343, 1361, 1371, 1420], "highest_polar_longitudinal_frequency_cm-1": 1465}, "structure": {"cell": {"a": 4.415, "b": 14.066, "c": 6.897, "beta": 107.79}, "sites": [["Li", "2e", 0.0681, 0.25, 0.0225], ["Pb", "4f", 0.392, 0.5814, 0.6898], ["B", "2e", 0.3385, 0.25, 0.4897], ["B", "4f", 0.031, 0.5763, 0.1842], ["B", "4f", 0.4672, 0.1615, 0.8173], ["O", "2e", 0.3063, 0.25, 0.2906], ["O", "2e", 0.4005, 0.25, 0.9002], ["O", "4f", 0.1752, 0.5085, 0.3213], ["O", "4f", 0.1869, 0.6415, 0.1025], ["O", "4f", 0.3015, 0.0805, 0.8805], ["O", "4f", 0.3666, 0.1644, 0.593]], "relaxed_in": "r²SCAN", "starting_structure": "a calculated one from the Materials Cloud three-dimensional crystals database, as copied in the data set Massive Atomic Diversity"}, "ground_state": {"method": "r²SCAN", "program": "dft", "energy_above_hull_meV_per_atom": 0, "magnetic_order": "none"}, "notes_on_the_results": {"notes": ["Of the 19.7 that the ions add to the mean permittivity, 5.15 comes from the vibration at 48 cm⁻¹ (kinetic energy 56% Pb and 34% O), 4.23 from that at 60 cm⁻¹ (65% O, 21% Pb and 14% B) and 3.57 from that at 44 cm⁻¹ (89% Pb). The lowest vibration that adds 0.1 or more is at 28 cm⁻¹ (94% Pb), and adds 0.96. The polar vibrations' mean frequency, weighted by what each adds and taken over inverse squares, is 53 cm⁻¹.", "The lowest optical vibration's kinetic energy is 94% Pb, and the highest one's 72% B and 28% O.", "The structure's symmetry forbids piezoelectricity."]}, "run_times": {"this_property": ["r²SCAN DFPT Γ-point phonons, permittivity and Born charges with their ground state (36 atoms, 24 k-points, further k-points of its own for the field's response): 69 s on 16 vCPUs (AMD EPYC)."]}}